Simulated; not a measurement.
{"formula": "KLiS", "space_group": "P4/nmm", "property": "electric field gradients and quadrupole couplings", "method": {"name": "r²SCAN", "program": "dft", "known_error": "In our tests on 74 crystals, 83 quadrupole couplings of various elements lay typically 10% from the measured ones, and within 25% four times in five, though small ones can be far off."}, "notes": ["The gradients are for atoms at rest. Vzz is the tensor's principal value of largest size. A coupling is the size of eQVzz/h, for the isotope's tabulated quadrupole moment Q (Stone, IAEA, INDC(NDS)-0833, 2021).", "The remaining notes are on the crystal's structure and ground state.", "The gap in r²SCAN is typically 20 to 30% too narrow, by our tests."], "caution": "The crystal's structure or ground state is in some doubt; see the notes after the results.", "values": {"sites": {"K": {"Vzz_1e21_V_per_m2": 0.54, "asymmetry": 0.0, "isotope": "39K", "quadrupole_coupling_size_MHz": 0.783, "highest_NQR_line_MHz": 0.392}, "Li": {"Vzz_1e21_V_per_m2": 0.073, "asymmetry": 0.0, "Vzz_axis": "along c", "isotope": "7Li", "quadrupole_coupling_size_MHz": 0.071, "highest_NQR_line_MHz": 0.036}, "S": {"Vzz_1e21_V_per_m2": 0.68, "asymmetry": 0.0, "isotope": "33S", "quadrupole_coupling_size_MHz": 1.14, "highest_NQR_line_MHz": 0.572}}}, "structure": {"origin_choice": 2, "cell": {"a": 4.309, "c": 6.956}, "sites": [["K", "2c", 0.25, 0.25, 0.3404], ["Li", "2a", 0.75, 0.25, 0], ["S", "2c", 0.25, 0.25, 0.8121]], "relaxed_in": "r²SCAN", "starting_structure": "a calculated one from the Materials Project"}, "ground_state": {"method": "r²SCAN", "program": "dft", "energy_above_hull_meV_per_atom": 0, "magnetic_order": "none"}, "notes_on_the_results": {"notes": ["The remaining notes are on the crystal's structure and ground state.", "Learned potentials relaxed some other structures of this formula and put them higher, and DFT didn't calculate them, so one may still be lower."]}, "run_times": {"this_property": ["r²SCAN single point with electric field gradients (6 atoms, 294 k-points): 4 s on 4 vCPUs (AMD EPYC)."]}}